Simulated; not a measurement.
{"formula": "NiUO4", "space_group": "Imma", "property": "electric field gradients and quadrupole couplings", "method": {"name": "r²SCAN+U (U = 2.4 eV on Ni and 1 eV on uranium)", "program": "our DFT code", "known_error": "In our tests on 74 crystals, none a known magnet or with a U, 83 quadrupole couplings lay typically 10% from the measured ones, but small ones can be far off, and in four salts with nearly degenerate d orbitals Fe's Mössbauer splittings were mostly 1.6 to 3 times too large."}, "notes": ["The gradients are for atoms at rest. Vzz is the tensor's principal value of largest size. A coupling is the size of eQVzz/h, for the isotope's tabulated quadrupole moment Q (Stone, IAEA, INDC(NDS)-0833, 2021). A site's number counts its element's sites in the structure's order.", "Spin–orbit coupling is left out, which can move the gradients at and beside U. In our tests it moved some heavy elements' by next to nothing, and Bi's in Bi₂Se₃ by over half.", "The gradient at Ni is less sure than the known error says. In our repeats of gradients over 0.3 × 10²¹ V/m² that passed our other checks, our DFT code's and VASP's sizes differed by over a quarter at 17 of 48 sites of Ni and 12 of 44 of Ir, against 4% of all others.", "The gradients are those of the magnetic state, whose order, uneven filling of the orbitals or slight distortion can give a site a gradient or an asymmetry that the structure's symmetry forbids. Where it makes a site's atoms differ, the largest is given. An NQR line leaves out the hyperfine field of that order, which would split it.", "The remaining notes are on the crystal's structure and ground state.", "In our tests on oxides of divalent Mn or Ni, the gap in r²SCAN with a U was mostly too narrow, by up to 1.8 eV.", "With spin–orbit coupling a gap in r²SCAN+U is usually too narrow, so it needn't be nearer the real one than the gap without.", "r²SCAN+U can choose the wrong magnetic order, or give one to a crystal that really has none."], "caution": "Some of these results are doubtful; see the notes after them.", "values": {"sites": {"Ni": {"Vzz_1e21_V_per_m2": -7.07, "asymmetry": 0.07, "isotope": "61Ni", "quadrupole_coupling_size_MHz": 27.7, "highest_NQR_line_MHz": 13.9}, "U": {"Vzz_1e21_V_per_m2": null}, "O1": {"Vzz_1e21_V_per_m2": -4.44, "asymmetry": 0.85, "Vzz_axis": "along a", "isotope": "17O", "quadrupole_coupling_size_MHz": 2.75, "highest_NQR_line_MHz": 0.745}, "O2": {"Vzz_1e21_V_per_m2": -3.25, "asymmetry": 0.41, "Vzz_axis": "along c", "isotope": "17O", "quadrupole_coupling_size_MHz": 2.01, "highest_NQR_line_MHz": 0.585}}}, "structure": {"cell": {"a": 6.489, "b": 6.899, "c": 6.498}, "sites": [["Ni", "4a", 0, 0, 0], ["U", "4e", 0, 0.25, 0.4663], ["O", "8h", 0, 0.0245, 0.6951], ["O", "8i", 0.1975, 0.25, 0.0308]], "relaxed_in": "r²SCAN+U (U = 2.4 eV on Ni and 1 eV on uranium)", "starting_structure": "a calculated one from the Open Quantum Materials Database"}, "ground_state": {"method": "r²SCAN+U", "program": "our DFT code", "energy_above_hull_meV_per_atom": 10, "magnetic_order": "antiferromagnetic"}, "notes_on_the_results": {"notes": ["In 10²¹ V/m², Vzz comes out as −67.7 (asymmetry 0.55) at U. That isn't given as a value, since the f shell may be partly filled, and this calculation can't be relied on for which of its orbitals are filled.", "By Löwdin's projections, O1's p orbital along the axis of Vzz holds 1.69 electrons, and the two across it 1.57 each on average; O2's p orbital along the axis of Vzz holds 1.64 electrons, and the two across it 1.58 each on average. These counts move charge from anions to cations, so they compare only between sites with like neighbours, and to about 0.03 electron. In our tests an imbalance of under 0.2 electron followed the gradient poorly.", "Where the asymmetry is near 1, Vzz's sign and axis say little."]}, "run_times": {"this_property": ["Our DFT code, r²SCAN+U single point with electric field gradients (24 atoms, 128 k-points, spin-polarised): 64 s on 16 vCPUs (AMD EPYC).", "Our DFT code, r²SCAN+U single point (24 atoms, 128 k-points, spin-polarised): 81 s on 16 vCPUs (AMD EPYC).", "Together these used 39 vCPU-minutes."]}}